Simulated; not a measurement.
{"formula": "Ca3MgCu2", "space_group": "C2/m", "property": "electric field gradients and quadrupole couplings", "method": {"name": "r²SCAN", "program": "dft", "known_error": "In our tests on 74 crystals, 83 quadrupole couplings of various elements lay typically 10% from the measured ones, and within 25% four times in five, though small ones can be far off."}, "notes": ["The gradients are for atoms at rest. Vzz is the tensor's principal value of largest size. A coupling is the size of eQVzz/h, for the isotope's tabulated quadrupole moment Q (Stone, IAEA, INDC(NDS)-0833, 2021). A site's number counts its element's sites in the structure's order."], "caution": "Some of these results are doubtful; see the notes after them.", "structure": {"cell": {"a": 17.287, "b": 4.062, "c": 11.114, "beta": 120}, "sites": [["Ca", "4i", 0.0841, 0, 0.4002], ["Ca", "4i", 0.1016, 0, 0.9871], ["Ca", "4i", 0.3495, 0, 0.2658], ["Mg", "4i", 0.3068, 0, 0.7275], ["Cu", "4i", 0.2607, 0, 0.947], ["Cu", "4i", 0.2691, 0, 0.4589]], "relaxed_in": "r²SCAN", "starting_structure": "a calculated one from the Alexandria database"}, "values": {"sites": {"Ca1": {"Vzz_1e21_V_per_m2": 1.67, "asymmetry": 0.78, "isotope": "43Ca", "quadrupole_coupling_size_MHz": 1.65, "highest_NQR_line_MHz": 0.33}, "Ca2": {"Vzz_1e21_V_per_m2": 0.88, "asymmetry": 0.32, "isotope": "43Ca", "quadrupole_coupling_size_MHz": 0.87, "highest_NQR_line_MHz": 0.185}, "Ca3": {"Vzz_1e21_V_per_m2": -1.07, "asymmetry": 0.37, "isotope": "43Ca", "quadrupole_coupling_size_MHz": 1.06, "highest_NQR_line_MHz": 0.224}, "Mg": {"Vzz_1e21_V_per_m2": -1.4, "asymmetry": 0.85, "isotope": "25Mg", "quadrupole_coupling_size_MHz": 6.71, "highest_NQR_line_MHz": 1.82}, "Cu1": {"Vzz_1e21_V_per_m2": 4.22, "asymmetry": 0.28, "Vzz_axis": "at 89° to its shortest bond (to Cu)", "isotope": "63Cu", "quadrupole_coupling_size_MHz": 22.4, "highest_NQR_line_MHz": 11.4}, "Cu2": {"Vzz_1e21_V_per_m2": 3.1, "asymmetry": 0.47, "Vzz_axis": "at 71° to its shortest bond (to Cu)", "isotope": "63Cu", "quadrupole_coupling_size_MHz": 16.5, "highest_NQR_line_MHz": 8.56}}}, "ground_state": {"method": "r²SCAN", "program": "dft", "energy_above_hull_meV_per_atom": 44, "magnetic_order": "none"}, "notes_on_the_results": {"notes": ["By Löwdin's projections, Cu1's d orbitals hold 9.78 electrons, and dxy + dx²−y² − (dxz + dyz)/2 − dz² is 0.00, with z along the axis of Vzz; Cu2's d orbitals hold 9.81 electrons, and dxy + dx²−y² − (dxz + dyz)/2 − dz² is 0.00, with z along the axis of Vzz. These counts move charge from anions to cations, so they compare only between sites with like neighbours, and to about 0.03 electron. A positive imbalance makes Vzz more positive, but uneven p orbitals, which aren't counted, often outweigh it.", "At Ca1, Ca2, Ca3 and Mg, a coarser mesh of k-points may change the gradient by up to a quarter, or by 0.04 × 10²¹ V/m² where it is small.", "Where the asymmetry is near 1, Vzz's sign and axis say little."]}, "run_times": {"this_property": ["r²SCAN single point with electric field gradients, 2 runs (12 atoms): 15 s (288 k-points) and 29 s (648 k-points) on 16 vCPUs (AMD EPYC).", "r²SCAN single point (12 atoms, 288 k-points): 20 s on 16 vCPUs (AMD EPYC).", "Together these used 17 vCPU-minutes."]}}